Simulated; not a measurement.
{"series": "desorption of a radical, as the reaction changes (crystal: diamond; face: (111); cover of the other sites: H; other atom's group: H; at a surface C atom)", "what_changes": "the reaction", "about": "These values are gathered from the members' own records, and the series may have further members that aren't given here. A pair of members is compared in the methods that have both. The methods disagree on it if two put it in opposite orders, each by more than any stated margin, and it's otherwise too close to tell if one is within that margin. Signs are counted likewise. A percentage is null where the mean size is within the margin. Agreement between methods doesn't show that they're right.", "quantities": [{"quantity": "the desorption energy, in eV", "methods_and_checks": ["Plane-wave PAW DFT on slabs in the DFT code, with no zero-point terms. A learned potential proposed the structures, r²SCAN+rVV10 converged them, and any other method is a single point on those. Too few measurements were found to check this sort of step. Against the measured barrier to methyl's desorption from GaAs(001), whose face and coverage needn't be ours, r²SCAN+rVV10 was 0.37 eV too low (19% of its size). On the same structures the error was 0.26 eV (13%) in HSE06-D3(BJ), 0.36 eV (18%) in rev-vdW-DF2, 0.74 eV (38%) in RPBE. RPBE has no dispersion term, so can put a state that dispersion binds, as it does a large adsorbed molecule, far too high. The methods' agreement is therefore also counted without it."], "members": [{"member": "CH₃* → CH₃(g)", "r²SCAN+rVV10": 3.42, "HSE06-D3(BJ)": 3.68, "rev-vdW-DF2": 3.67, "RPBE": 2.88, "ωB97M-V": 3.93}, {"member": "Cl* → Cl(g)", "r²SCAN+rVV10": 3.74, "HSE06-D3(BJ)": 3.81, "rev-vdW-DF2": 3.85, "RPBE": 3.15, "ωB97M-V": 3.99}, {"member": "H* → H(g)", "r²SCAN+rVV10": 4.4, "HSE06-D3(BJ)": 4.46, "rev-vdW-DF2": 4.55, "RPBE": 4.22, "ωB97M-V": 4.68}, {"member": "NH₂* → NH₂(g)", "r²SCAN+rVV10": 3.59, "HSE06-D3(BJ)": 3.77, "rev-vdW-DF2": 3.83, "RPBE": 3.04, "ωB97M-V": 4.03}, {"member": "SiH₃* → SiH₃(g)", "r²SCAN+rVV10": 3.01, "HSE06-D3(BJ)": 3.29, "rev-vdW-DF2": 3.13, "RPBE": 2.32, "ωB97M-V": 3.53}], "agreement": {"margin": 0.03, "all methods but RPBE": {"on_each_member's_sign": {"agree": 5, "disagree": 0}, "on_each_pair's_order": {"agree": 9, "disagree": 1}}, "all methods": {"on_each_member's_sign": {"agree": 5, "disagree": 0}, "on_each_pair's_order": {"agree": 9, "disagree": 1}}, "HSE06-D3(BJ) against r²SCAN+rVV10": {"on_each_member's_sign": {"agree": 5, "disagree": 0}, "on_each_pair's_order": {"agree": 10, "disagree": 0}, "mean_difference": 0.17, "mean_absolute_difference_as_percent_of_the_mean_size": 4.7, "mean_absolute_difference_in_changes_between_members_as_percent_of_their_mean_size": 20.3}, "rev-vdW-DF2 against r²SCAN+rVV10": {"on_each_member's_sign": {"agree": 5, "disagree": 0}, "on_each_pair's_order": {"agree": 9, "disagree": 0, "too_close_to_tell": 1}, "mean_difference": 0.174, "mean_absolute_difference_as_percent_of_the_mean_size": 4.8, "mean_absolute_difference_in_changes_between_members_as_percent_of_their_mean_size": 12.9}, "ωB97M-V against r²SCAN+rVV10": {"on_each_member's_sign": {"agree": 5, "disagree": 0}, "on_each_pair's_order": {"agree": 9, "disagree": 1}, "mean_difference": 0.4, "mean_absolute_difference_as_percent_of_the_mean_size": 11.0, "mean_absolute_difference_in_changes_between_members_as_percent_of_their_mean_size": 24.8}, "RPBE against r²SCAN+rVV10": {"on_each_member's_sign": {"agree": 5, "disagree": 0}, "on_each_pair's_order": {"agree": 10, "disagree": 0}, "mean_difference": -0.51, "mean_absolute_difference_as_percent_of_the_mean_size": 14.0, "mean_absolute_difference_in_changes_between_members_as_percent_of_their_mean_size": 34.5}}}]}